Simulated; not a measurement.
{"formula": "PbCe4S8", "space_group": "C2/m", "property": "magnetic ground state among collinear orders", "method": {"name": "r²SCAN+rVV10", "program": "dft", "known_error": "On compounds of Ce, Yb and the actinides in our tests, it told rightly whether a magnet has a net moment or is an antiferromagnet in 29 of 41, and gave moments to 30 of 43 that have no magnetic order. Its competing phases and elements may have used any of our builds. Put on one zero, their energies agreed within 0.13 meV per atom in nine of ten, but about one magnetic run in fifty ended in another state."}, "notes": ["The moments are spins alone, and a site's is that within a sphere whose radius is about 0.4 of its atom's shortest bond.", "A label such as Ce1 counts that element's sites, in the structure's order.", "The values with spin–orbit coupling rest on a further run, with no atom moved and the spins started along c. All the others leave it out.", "r²SCAN leaves the 4f electron of trivalent Ce at the Fermi level, which can make an insulator a metal. A partly filled 4f shell has several states in r²SCAN, and a calculation can end in one that is up to 0.1 eV per atom above the lowest.", "r²SCAN+rVV10 can give a metal moments that are too large, or that the real one lacks, and can choose the wrong order.", "The moment on Ce is the spin alone, without the orbital moment, which opposes the spin and is usually larger."], "caution": "Some of these results are doubtful; see the notes after them.", "values": {"magnetic_order": "antiferromagnetic", "net_moment_μB_per_formula_unit": 0.0, "site_moments_μB": {"Ce1": [0.53, -0.53], "Ce2": [0.58, -0.58], "S1": [0.03, -0.03], "S2": [0.04, -0.04]}, "with_spin_orbit": {"sizes_of_spin_moments_μB": {"Ce": 0.54}}, "without_it_on_the_same_k_points": {"sizes_of_spin_moments_μB": {"Ce": 0.55}}}, "structure": {"cell": {"a": 13.113, "b": 8.307, "c": 9.531, "beta": 131.4}, "sites": [["Pb", "2a", 0, 0, 0], ["Ce", "4h", 0, 0.2559, 0.5], ["Ce", "4i", 0.2851, 0, 0.0019], ["S", "4i", 0.0017, 0, 0.6915], ["S", "4i", 0.461, 0, 0.6562], ["S", "8j", 0.2277, 0.2247, 0.1696]], "relaxed_in": "r²SCAN+rVV10", "starting_structure": "a calculated one from the Alexandria database"}, "ground_state": {"method": "r²SCAN+rVV10", "program": "dft", "energy_above_hull_meV_per_atom": 156}, "notes_on_the_results": {"notes": ["By their coarse meshes of k-points, the list's energies can be several meV off.", "Spins are parallel out to 4.25 Å, and opposed in all of the Ce2–Ce2 pairs at 5.66 Å and in all of the Ce1–Ce1 pairs at 6.56 Å.", "This is the lowest state found from 23 collinear starts. The list's distances and energies, per Ce, are from rougher runs with fewer k-points, on the structure relaxed from parallel spins. With the two compared states relaxed and with the full k-points, this state lies 19.5 meV per Ce below parallel spins. The list leaves out further states, from −17.3 up."]}}